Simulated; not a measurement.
{"formula": "Na5Al3F14", "space_group": "P4/mnc", "property": "band gap", "method": {"name": "HSE06, without phonons or spin–orbit coupling, but for the values that name the coupling", "program": "dft"}, "values": {"band_gap_eV": 9.18, "gap_type": "indirect", "valence_top_at": "M", "conduction_bottom_at": "Γ", "least_direct_gap_eV": 9.21, "least_direct_gap_at": "Γ", "band_gap_with_spin_orbit_eV": 9.18}, "structure": {"cell": {"a": 6.952, "c": 10.375}, "sites": [["Na", "2a", 0, 0, 0], ["Na", "8g", 0.2199, 0.7199, 0.25], ["Al", "2b", 0, 0, 0.5], ["Al", "4c", 0, 0.5, 0], ["F", "4e", 0, 0, 0.3272], ["F", "8h", 0.2522, 0.5735, 0], ["F", "16i", 0.0413, 0.3197, 0.1207]], "relaxed_in": "r²SCAN", "starting_structure": "a measured one from the Crystallography Open Database"}, "ground_state": {"method": "r²SCAN", "program": "dft", "energy_above_hull_meV_per_atom": 0, "band_gap_eV": 7.8, "magnetic_order": "none"}, "notes_on_the_results": {"notes": ["Spin–orbit coupling doesn't change the gap in r²SCAN on this structure, and so is taken not to change HSE06's."], "on_the_method": {"known_error": "In our tests on 19 halides to which it gave over 6 eV, HSE06 was 2 eV narrower than the measured gap on average."}}, "run_times": {"this_property": ["HSE06 single point with band energies (44 atoms, 18 k-points, bands at 4 k-points): 33 s on 16 vCPUs (AMD EPYC).", "r²SCAN+SOC single point with band energies (44 atoms, 36 k-points, with a search for the band edges over many further k-points): 26 s on 16 vCPUs (AMD EPYC).", "Together these used 16 vCPU-minutes.", "Of these, the runs added for a study of the band edges with spin–orbit coupling (methods run: r²SCAN+SOC) used 6.9 vCPU-minutes.", "A calculation may also rest on runs that weren't added for it."]}}